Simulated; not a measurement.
{"formula": "FeNi3Al4", "space_group": "P4/mmm", "property": "magnetocrystalline anisotropy and orbital moments", "method": {"name": "r²SCAN with spin–orbit coupling, in the projected form, by second variation, summed by tetrahedra", "program": "dft", "known_error": "On 20 ferromagnetic metals in our tests, given their measured structures and orders, it had the measured easy direction for 16 and the anisotropy constant within a factor of two for 10, but another order can reverse its sign. r²SCAN has no unique form for spins that can tilt. On 60 random magnets with small cells, in the DFT code but with smearing, older PAW data and coarser k-meshes, the spin–orbit part in its multicollinear form, which we trust less, differed from the projected form's by a median of 21%, and had the other sign for 6. In the projected form, second variation came within 10% of self-consistent runs for 56 of the 58 of those that had both."}, "notes": ["In the calculated order, spins are opposed in half of the Fe–Fe pairs at 2.85 Å and in all at 4.03 Å. The real crystal's pattern can be another.", "The anisotropy is for 0 K, and includes the dipolar energy. We haven't tested the orbital moments against measurements.", "The remaining notes are on the crystal's structure and ground state.", "r²SCAN puts the magnetic metals Cr, Fe and Co too low in energy beside many of their compounds, so one that has been made can seem unstable, most of all where that element is among its competing phases.", "r²SCAN can give a metal moments that are too large, or that the real one lacks, and can choose the wrong order."], "caution": "Some of these results are doubtful; see the notes after them.", "structure": {"cell": {"a": 2.849, "c": 11.797}, "sites": [["Fe", "1a", 0, 0, 0], ["Ni", "1b", 0, 0, 0.5], ["Ni", "2g", 0, 0, 0.2559], ["Al", "2h", 0.5, 0.5, 0.1333], ["Al", "2h", 0.5, 0.5, 0.3782]], "relaxed_in": "r²SCAN", "starting_structure": "a calculated one from the Alexandria database"}, "values": {"anisotropy_constant_MJ_per_m3": 0.017, "anisotropy_energy_meV_per_magnetic_atom": 0.01, "easy_axis": "a", "hard_axis": "b", "direction_is_clear_of_the_k_point_error": false, "orbital_moments_μB": {"spins along a": {"Fe": 0.055}, "spins along c": {"Fe": 0.054}}}, "ground_state": {"method": "r²SCAN", "program": "dft", "energy_above_hull_meV_per_atom": 26, "magnetic_order": "antiferromagnetic"}, "notes_on_the_results": {"notes": ["Spin–orbit coupling is added to the collinear state by second variation. In r²SCAN the spin moments within atomic spheres are Fe ±2.32 μB.", "The easiest direction comes out as a. Spins along c cost 0.0104 meV per magnetic atom more, and along b, the hardest, 0.0347. The barrier between the first two is K = 0.0174 MJ/m³, to within about 0.0191 from the k-points and how they are summed. K is too near its error, so which direction is easier isn't settled. The order has less symmetry than the crystal, and this is for the domain whose spins are reversed by the shortest step along b and kept by that along a.", "In meV per magnetic atom, the energy along c less that along a is made of −0.0010 from spin–orbit coupling in second variation with smearing, −0.0115 from removing the smearing and +0.0228 from the dipolar fields between the atoms (without a sample's shape). Half the change in each element's spin–orbit energy is Fe +0.0294, Ni −0.0358, Al +0.0039. That splits what two elements cause together equally between them, and would add up to the first part if second order were exact. The shares leave out what removing the smearing adds, so they are at best a rough guide to which element causes the anisotropy.", "Orbital moments are means over a site's atoms, projected on orthogonalised (Löwdin) atomic orbitals, in second variation, and positive where parallel to the atom's spin.", "The elements' parts nearly cancel, so second variation may be far off a self-consistent result.", "The dipolar part is summed over the spin density of the run without spin–orbit coupling. It leaves out each atom's field on itself, taking an atom to be all the points that lie nearest to it. With touching spheres as the atoms, it would be +0.0201 meV per magnetic atom, in place of +0.0228.", "In its projected form, r²SCAN sees the spin density only along the direction that is being tested, so a tilt of the spins away from that direction has no exchange field.", "The finest k-mesh has 1,600 points. The directions' energies are summed on it by tetrahedra, which have no smearing but converge more slowly with the k-mesh. The density, the spin and orbital moments and the elements' shares have a Gaussian smearing of 0.1 eV. The PAW data and the cutoff, of 561 eV, are the defaults of the DFT code.", "The remaining notes are on the crystal's structure and ground state.", "In its magnetic order, a distortion strains the crystal by up to 1.7%, which is averaged out in the structure that is given."]}, "run_times": {"this_property": ["r²SCAN single point (16 atoms, 200 k-points, spin-polarised): 32 s on 8 vCPUs (Intel Xeon).", "NumPy and SciPy, dipolar sum over the spin density: 10 s on 8 vCPUs (Intel Xeon).", "r²SCAN single point with force-theorem magnetic anisotropy, continued from the converged state (16 atoms, 200 k-points, 1,600-point k-mesh for the non-self-consistent bands, spin-polarised): 8.6 min on 8 vCPUs (Intel Xeon).", "Together these used 75 vCPU-minutes."]}}